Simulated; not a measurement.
{"case": "Sc in place of Ga or In at the interface of In₀.₅Ga₀.₅P on GaAs(001)", "method": "The results below are calculated by density functional theory, and not measured. Each follows the name of its functional. The learned potential PET-MAD relaxed 102 starting structures. From its lowest and displacements of the best, r²SCAN in our DFT code (PAW, 500 eV, Gaussian smearing of 0.1 eV) relaxed 22 to 0.02 eV/Å on a shifted 3×3 k-mesh, and gave the listed sites' values on 7×7. The cell keeps the clean superlattice's size. HSE06, also in our DFT code, ran on the whole cell at r²SCAN's structures. Its value is its difference from r²SCAN on 2×2, added to r²SCAN's. Taking that on 2×2 with another shift instead moves the energies and shifts that are given by up to 0.01 eV. Band edges are the bulk crystal's in the same functional, placed in the cell by the potential at its atoms. For the lower density, only each region's lowest site, and any undistorted rival of a distorted one, were relaxed again by r²SCAN in a wider cell, with spin where they had it and values on 4×4. The meshes leave a change of under about 0.03 eV between the densities unresolved. A site has spin only where a moment is given. Nothing has spin–orbit coupling.", "check_against_measurements": "Eight partition energies, of B, P and As between Si or Ge and SiGe and of Be and Zn at junctions on GaAs and InP, were compared with values worked out from measured concentrations, after scaling to the measured alloy where that differed. r²SCAN had the preferred side right in all eight and missed them by 0.05 eV (root mean square), and HSE06 by 0.07 eV, against 0.12 eV for guessing no preference. Arsenic was tested only against Ge, and the values on Si are means over two ordered alloys, of which that with 25% Ge gave P no preference. No measurement tested the segregation energies to the interface itself, the shifts, the offsets, any interstitial, any other dopant or host, or any other sort of junction.", "numerical_checks": "In 13 cases at such junctions, r²SCAN single points in VASP came within 0.02 eV of our DFT code's for one segregation energy each and any shift, and a finer k-mesh moved those by up to 0.02 eV. A longer search found no lower site for that energy. In eight more, with Li, Na, Cu, Br, Tl, Pb, Sc and Cd, r²SCAN in VASP came within 0.03 eV.", "limits": "This is one ordered interface at 0 K, with one dopant atom in each cell. It has no steps, dislocations, vacancies, clusters or second phases, which can dominate a real sample, and nothing tests whether so much of the dopant would dissolve.", "interface": "Calculated figures here are r²SCAN's, unless another method is named. The cell is a coherent (001) superlattice of 30 Å of GaAs and 27 Å of In₀.₅Ga₀.₅P, in the zinc-blende structure, at r²SCAN's lattice constant of GaAs (a = 5.667 Å). The In₀.₅Ga₀.₅P is compressed by 0.2% in the plane. The In₀.₅Ga₀.₅P is an ordered stand-in for the random alloy, in which every P has two In and two Ga neighbours. Its cations have the CuAu order, along an axis in the interface's plane. At both interfaces the GaAs ends in As, which bonds to In and Ga. The atoms and the period were relaxed in r²SCAN from the ideal lattice's sites. No intermixed or stepped interface was tried, and there are no dislocations.", "definitions": "The segregation energy is that of the cell with Sc on the lowest site found at the interface, less that with it on the lowest found in one side's interior, both in place of Ga or In. It is negative where the dopant prefers the interface, which reaches from about 5.2 Å under the boundary to 2.9 Å over it. The boundary is the height at which GaAs, below, meets In₀.₅Ga₀.₅P. The energies in sites count from that lowest site at the interface. Every cell is neutral and has one dopant, so in an interior too the dopants form a sheet. Its carriers can pass to the other side, 1 to 2 nm away, so that reference isn't a bulk crystal's at a set Fermi level. The shift is the rise that the dopant gives to the bands of In₀.₅Ga₀.₅P against those of GaAs, from the electrostatic potential at each side's deep atoms, followed along its slope to the boundary. Only one of the cell's two interfaces is doped. An offset is the edge of In₀.₅Ga₀.₅P less that of GaAs. Sites that replace different atoms are compared at the chemical potentials that the crystals GaAs, GaP and InP set. It wasn't tried in place of As or P or as an interstitial, where it may lie lower.", "warnings": ["Some of these results are doubtful; see the notes after them."], "dopant_density_in_1e14_per_cm2": 1.56, "segregation_energy_eV": {"from the interior of GaAs": {"r2SCAN": -0.37, "HSE06": -0.37}, "from the interior of In₀.₅Ga₀.₅P": {"r2SCAN": 0.12, "HSE06": 0.13}}, "band_offset_shift_eV": {"r2SCAN": 0.01, "HSE06": 0.01}, "lowest_site_at_the_interface": {"relaxed_in": "r2SCAN", "place": "the first atomic layer of In₀.₅Ga₀.₅P", "sort": "in place of Ga", "height_over_the_boundary_A": 0.8, "neighbours": "2 P at 2.52 Å and 2 As at 2.60 Å", "replaces_atom": 87}, "partition_energy_eV": {"inside In₀.₅Ga₀.₅P less inside GaAs": {"r2SCAN": -0.48, "HSE06": -0.5}}, "band_offsets_eV": {"r2SCAN": {"clean": {"valence": -0.23, "conduction": 0.2}, "doped": {"valence": -0.22, "conduction": 0.21}}, "HSE06": {"clean": {"valence": -0.27, "conduction": 0.16}, "doped": {"valence": -0.26, "conduction": 0.17}}}, "at_a_lower_density_in_r2SCAN": {"dopant_density_in_1e14_per_cm2": 0.78, "segregation_energy_eV": {"from the interior of GaAs": -0.33, "from the interior of In₀.₅Ga₀.₅P": 0.12}, "band_offset_shift_eV": 0.01, "neighbours_at_the_interface": "2 P at 2.53 Å and 2 As at 2.59 Å"}, "sites": [{"relaxed_in": "r2SCAN", "place": "the interior of GaAs", "sort": "in place of Ga", "height_over_the_boundary_A": -16.3, "neighbours": "4 As at 2.58 Å", "replaces_atom": 37, "counts_as_the_interface": false, "energy_eV": {"r2SCAN": 0.37, "HSE06": 0.37}}, {"relaxed_in": "r2SCAN", "place": "the eighth atomic layer of GaAs", "sort": "in place of Ga", "height_over_the_boundary_A": -10.7, "neighbours": "4 As at 2.58 to 2.59 Å", "replaces_atom": 55, "counts_as_the_interface": false, "energy_eV": {"r2SCAN": 0.36}}, {"relaxed_in": "r2SCAN", "place": "the fourth atomic layer of GaAs", "sort": "in place of Ga", "height_over_the_boundary_A": -5.0, "neighbours": "4 As at 2.59 Å", "replaces_atom": 71, "counts_as_the_interface": true, "energy_eV": {"r2SCAN": 0.33}, "band_offset_shift_eV": {"r2SCAN": 0.0}}, {"relaxed_in": "r2SCAN", "place": "the second atomic layer of GaAs", "sort": "in place of Ga", "height_over_the_boundary_A": -2.1, "neighbours": "4 As at 2.58 to 2.59 Å", "replaces_atom": 79, "counts_as_the_interface": true, "energy_eV": {"r2SCAN": 0.26}, "band_offset_shift_eV": {"r2SCAN": -0.01}}, {"relaxed_in": "r2SCAN", "place": "the first atomic layer of In₀.₅Ga₀.₅P", "sort": "in place of In", "height_over_the_boundary_A": 0.8, "neighbours": "2 P at 2.52 Å and 2 As at 2.59 Å", "replaces_atom": 85, "counts_as_the_interface": true, "energy_eV": {"r2SCAN": 0.18}, "band_offset_shift_eV": {"r2SCAN": -0.02}}, {"relaxed_in": "r2SCAN", "place": "the first atomic layer of In₀.₅Ga₀.₅P", "sort": "in place of Ga", "height_over_the_boundary_A": 0.8, "neighbours": "2 P at 2.52 Å and 2 As at 2.60 Å", "replaces_atom": 87, "counts_as_the_interface": true, "energy_eV": {"r2SCAN": 0.0, "HSE06": 0.0}, "band_offset_shift_eV": {"r2SCAN": 0.01, "HSE06": 0.01}}, {"relaxed_in": "r2SCAN", "place": "the interior of In₀.₅Ga₀.₅P", "sort": "in place of Ga", "height_over_the_boundary_A": 12.1, "neighbours": "4 P at 2.54 Å", "replaces_atom": 119, "counts_as_the_interface": false, "energy_eV": {"r2SCAN": -0.12, "HSE06": -0.13}}], "change_in_an_electrons_potential_energy": {"about": "In r²SCAN, with the dopant on that lowest site: the median over the other atoms in slices of 4 Å, against the deep atoms of GaAs.", "height_over_the_boundary_A": [-29, -26, -22, -18, -13, -10, -6, -2, 2, 6, 10, 14, 18, 22, 26], "eV": [0.0, 0.0, 0.0, 0.0, 0.0, 0.0, 0.0, 0.0, -0.02, 0.0, 0.0, 0.0, 0.0, 0.0, 0.0]}, "structures": {"about": "Cartesian positions in Å, both relaxed in r²SCAN. The doped one has the lowest site at the interface, and began from PET-MAD's relaxed structure. Atoms count from 1.", "cell": [[8.0147, 0.0, 0.0], [0.0, 8.0147, 0.0], [0.0, 0.0, 56.9266]], "boundary_z": 29.83, "clean": ["As 4.111 2.027 0.758", "As 0.104 6.034 0.758", "As 3.902 5.989 0.758", "As -0.105 1.981 0.758", "Ga 0.000 0.000 2.186", "Ga 4.007 4.008 2.186", "Ga 4.007 0.001 2.144", "Ga -0.001 4.008 2.144", "As 2.012 0.024 3.584", "As 6.020 4.031 3.584", "As 6.001 -0.023 3.584", "As 1.994 3.984 3.584", "Ga 2.003 2.004 5.021", "Ga 6.010 6.011 5.021", "Ga 2.003 6.011 4.979", "Ga 6.011 2.004 4.979", "As 4.016 2.007 6.417", "As 0.009 6.014 6.417", "As 3.998 6.009 6.417", "As -0.009 2.001 6.417", "Ga 0.000 0.000 7.835", "Ga 4.007 4.008 7.836", "Ga 4.007 0.000 7.831", "Ga -0.001 4.008 7.831", "As 2.004 0.003 9.249", "As 6.011 4.010 9.250", "As 6.010 -0.002 9.250", "As 2.002 4.005 9.250", "Ga 2.003 2.004 10.668", "Ga 6.010 6.011 10.668", "Ga 2.003 6.011 10.664", "Ga 6.011 2.004 10.664", "As 4.008 2.004 12.082", "As 0.001 6.011 12.082", "As 4.006 6.011 12.082", "As -0.001 2.004 12.082", "Ga 0.000 0.000 13.499", "Ga 4.007 4.007 13.499", "Ga 4.007 0.000 13.499", "Ga 0.000 4.007 13.499", "As 2.003 0.000 14.915", "As 6.010 4.007 14.915", "As 6.011 0.000 14.915", "As 2.004 4.007 14.915", "Ga 2.004 2.003 16.332", "Ga 6.011 6.011 16.332", "Ga 2.003 6.011 16.332", "Ga 6.011 2.004 16.332", "As 4.007 2.002 17.748", "As 0.000 6.009 17.748", "As 4.007 6.012 17.748", "As 0.000 2.004 17.748", "Ga 0.000 -0.001 19.162", "Ga 4.007 4.007 19.162", "Ga 4.007 0.000 19.167", "Ga 0.000 4.007 19.167", "As 2.001 -0.002 20.581", "As 6.008 4.006 20.581", "As 6.013 0.000 20.581", "As 2.006 4.008 20.581", "Ga 2.003 2.003 21.995", "Ga 6.011 6.011 21.995", "Ga 2.003 6.010 21.999", "Ga 6.010 2.003 22.000", "As 4.004 1.994 23.413", "As -0.003 6.001 23.413", "As 4.009 6.020 23.413", "As 0.002 2.012 23.414", "Ga -0.001 -0.001 24.809", "Ga 4.007 4.007 24.809", "Ga 4.006 0.000 24.851", "Ga -0.001 4.007 24.851", "As 1.979 -0.009 26.246", "As 5.987 3.998 26.246", "As 6.033 0.009 26.246", "As 2.026 4.016 26.246", "Ga 2.003 2.004 27.644", "Ga 6.010 6.011 27.644", "Ga 2.002 6.011 27.686", "Ga 6.010 2.003 27.686", "As 3.983 1.899 29.072", "As -0.024 5.906 29.072", "As 4.029 6.116 29.072", "As 0.022 2.108 29.071", "In -0.001 0.000 30.570", "In 4.006 4.007 30.571", "Ga 4.006 0.000 30.624", "Ga -0.001 4.007 30.624", "P 2.076 -0.110 32.015", "P 6.084 3.898 32.015", "P 5.936 0.110 32.015", "P 1.929 4.117 32.015", "In 2.003 2.004 33.413", "In 6.010 6.012 33.413", "Ga 2.002 6.011 33.458", "Ga 6.010 2.004 33.458", "P 4.082 1.916 34.856", "P 0.075 5.923 34.856", "P 3.931 6.100 34.856", "P -0.077 2.092 34.856", "In -0.001 0.000 36.274", "In 4.006 4.008 36.274", "Ga 4.006 0.000 36.279", "Ga -0.001 4.008 36.279", "P 2.088 -0.088 37.697", "P 6.095 3.919 37.697", "P 5.925 0.089 37.697", "P 1.918 4.096 37.697", "In 2.003 2.004 39.115", "In 6.010 6.011 39.115", "Ga 2.003 6.011 39.119", "Ga 6.010 2.004 39.119", "P 4.091 1.918 40.537", "P 0.084 5.926 40.537", "P 3.922 6.097 40.537", "P -0.086 2.090 40.537", "In -0.001 0.001 41.958", "In 4.007 4.008 41.958", "Ga 4.007 0.000 41.958", "Ga 0.000 4.008 41.958", "P 2.089 -0.085 43.378", "P 6.097 3.922 43.378", "P 5.924 0.086 43.378", "P 1.917 4.094 43.378", "In 2.003 2.004 44.798", "In 6.010 6.011 44.799", "Ga 2.003 6.012 44.799", "Ga 6.010 2.004 44.798", "P 4.093 1.919 46.219", "P 0.085 5.927 46.219", "P 3.921 6.096 46.219", "P -0.087 2.089 46.219", "In 0.000 0.001 47.642", "In 4.007 4.008 47.642", "Ga 4.007 0.000 47.637", "Ga 0.000 4.008 47.637", "P 2.092 -0.084 49.060", "P 6.099 3.923 49.060", "P 5.922 0.085 49.060", "P 1.915 4.093 49.060", "In 2.003 2.004 50.482", "In 6.010 6.011 50.482", "Ga 2.003 6.012 50.477", "Ga 6.010 2.004 50.477", "P 4.095 1.928 51.900", "P 0.088 5.936 51.900", "P 3.918 6.087 51.900", "P -0.089 2.080 51.900", "In -0.001 0.000 53.343", "In 4.007 4.008 53.343", "Ga 4.007 0.000 53.299", "Ga 0.000 4.008 53.299", "P 2.113 -0.073 54.741", "P 6.120 3.934 54.742", "P 5.901 0.074 54.741", "P 1.894 4.081 54.742", "In 2.003 2.004 56.186", "In 6.010 6.012 56.186", "Ga 2.003 6.011 56.133", "Ga 6.010 2.004 56.133"], "doped": ["As 4.121 2.027 0.783", "As 0.114 6.034 0.783", "As 3.910 5.988 0.783", "As -0.097 1.980 0.783", "Ga 0.008 0.000 2.208", "Ga 4.015 4.007 2.208", "Ga 4.016 0.000 2.165", "Ga 0.008 4.007 2.165", "As 2.021 0.024 3.602", "As 6.029 4.031 3.602", "As 6.010 -0.024 3.602", "As 2.002 3.984 3.602", "Ga 2.012 2.004 5.036", "Ga 6.019 6.011 5.036", "Ga 2.012 6.011 4.993", "Ga 6.019 2.004 4.993", "As 4.025 2.007 6.428", "As 0.018 6.014 6.428", "As 4.006 6.008 6.428", "As -0.001 2.001 6.428", "Ga 0.008 0.000 7.843", "Ga 4.015 4.008 7.843", "Ga 4.015 0.000 7.838", "Ga 0.008 4.008 7.839", "As 2.013 0.003 9.253", "As 6.020 4.010 9.254", "As 6.018 -0.002 9.253", "As 2.011 4.005 9.254", "Ga 2.012 2.004 10.669", "Ga 6.019 6.012 10.669", "Ga 2.012 6.012 10.664", "Ga 6.019 2.004 10.664", "As 4.017 2.004 12.080", "As 0.009 6.012 12.079", "As 4.014 6.012 12.080", "As 0.007 2.004 12.079", "Ga 0.008 0.001 13.493", "Ga 4.015 4.008 13.493", "Ga 4.015 0.001 13.494", "Ga 0.008 4.008 13.491", "As 2.011 0.001 14.907", "As 6.020 4.008 14.904", "As 6.020 0.001 14.907", "As 2.011 4.008 14.904", "Ga 2.010 2.006 16.318", "Ga 6.020 6.011 16.319", "Ga 2.010 6.011 16.318", "Ga 6.020 2.006 16.318", "As 4.015 2.006 17.729", "As 0.008 6.010 17.734", "As 4.015 6.011 17.729", "As 0.008 2.007 17.734", "Ga 0.008 0.001 19.144", "Ga 4.015 4.009 19.143", "Ga 4.015 0.001 19.138", "Ga 0.008 4.008 19.153", "As 2.014 0.000 20.552", "As 6.013 4.008 20.563", "As 6.016 0.002 20.552", "As 2.017 4.009 20.563", "Ga 2.017 2.000 21.968", "Ga 6.012 6.018 21.968", "Ga 2.018 6.017 21.973", "Ga 6.012 2.000 21.973", "As 4.012 1.992 23.396", "As 0.005 6.017 23.370", "As 4.018 6.026 23.396", "As 0.010 2.000 23.371", "Ga 0.007 0.001 24.788", "Ga 4.015 4.009 24.786", "Ga 4.015 0.002 24.843", "Ga 0.007 4.009 24.769", "As 1.981 -0.006 26.235", "As 6.027 3.998 26.182", "As 6.048 0.008 26.235", "As 2.002 4.020 26.182", "Ga 1.989 2.036 27.603", "Ga 6.040 5.982 27.604", "Ga 1.984 5.985 27.645", "Ga 6.045 2.032 27.644", "As 3.996 1.946 28.972", "As -0.019 5.908 29.084", "As 4.033 6.072 28.974", "As 0.033 2.109 29.084", "In 0.008 0.001 30.610", "In 4.015 4.008 30.568", "Sc 4.017 0.001 30.695", "Ga 0.007 4.008 30.651", "P 1.983 -0.146 32.184", "P 6.089 3.911 32.052", "P 6.049 0.149 32.185", "P 1.940 4.107 32.052", "In 1.999 2.017 33.497", "In 6.031 6.000 33.498", "Ga 1.963 5.962 33.569", "Ga 6.067 2.055 33.570", "P 4.099 1.926 34.922", "P 0.062 5.887 34.981", "P 3.930 6.092 34.922", "P -0.047 2.130 34.980", "In 0.008 0.002 36.345", "In 4.015 4.009 36.352", "Ga 4.014 0.002 36.341", "Ga 0.007 4.009 36.422", "P 2.099 -0.087 37.765", "P 6.088 3.917 37.797", "P 5.931 0.089 37.765", "P 1.942 4.100 37.798", "In 2.015 1.997 39.193", "In 6.015 6.020 39.193", "Ga 2.018 6.021 39.201", "Ga 6.012 1.996 39.201", "P 4.098 1.912 40.618", "P 0.093 5.930 40.608", "P 3.932 6.105 40.618", "P -0.078 2.087 40.608", "In 0.008 0.001 42.029", "In 4.015 4.008 42.026", "Ga 4.015 0.001 42.038", "Ga 0.008 4.008 42.022", "P 2.095 -0.085 43.449", "P 6.106 3.922 43.442", "P 5.935 0.087 43.449", "P 1.924 4.094 43.441", "In 2.011 2.006 44.861", "In 6.020 6.010 44.861", "Ga 2.011 6.010 44.861", "Ga 6.020 2.006 44.861", "P 4.101 1.920 46.277", "P 0.094 5.925 46.278", "P 3.929 6.095 46.276", "P -0.078 2.090 46.278", "In 0.008 0.001 47.695", "In 4.015 4.008 47.697", "Ga 4.015 0.001 47.690", "Ga 0.008 4.008 47.693", "P 2.100 -0.084 49.109", "P 6.107 3.923 49.110", "P 5.930 0.085 49.109", "P 1.923 4.093 49.110", "In 2.012 2.004 50.528", "In 6.019 6.012 50.528", "Ga 2.012 6.012 50.523", "Ga 6.019 2.004 50.523", "P 4.104 1.929 51.942", "P 0.097 5.936 51.941", "P 3.927 6.087 51.942", "P -0.081 2.079 51.941", "In 0.008 0.000 53.381", "In 4.015 4.008 53.381", "Ga 4.015 0.000 53.335", "Ga 0.008 4.008 53.335", "P 2.122 -0.073 54.775", "P 6.129 3.934 54.775", "P 5.909 0.074 54.775", "P 1.902 4.081 54.775", "In 2.012 2.004 56.216", "In 6.019 6.011 56.216", "Ga 2.012 6.011 56.161", "Ga 6.019 2.004 56.161"]}, "notes_on_the_results": {"warnings": ["In r²SCAN Sc lies lower inside In₀.₅Ga₀.₅P than on any site that was found at the interface."]}, "run_times": ["r²SCAN relaxation in our DFT code, 23 runs (160 atoms): 186 to 596 s each on 16 vCPUs (AMD EPYC, Intel Xeon).", "search of the dopant's sites with the learned potential PET-MAD (160 atoms): 215 s on 16 vCPUs (AMD EPYC).", "r²SCAN single point in our DFT code, 10 runs (2 to 160 atoms): 6 to 95 s each on 16 vCPUs (AMD EPYC, Intel Xeon).", "r²SCAN single point in our DFT code, 8 runs (160 atoms): 362 to 431 s each on 32 vCPUs (AMD EPYC).", "HSE06 single point in our DFT code, 8 runs (160 atoms): 153 to 162 s each on 32 vCPUs (AMD EPYC).", "r²SCAN relaxation in our DFT code, 4 runs (320 atoms): 185 to 391 s each on 32 vCPUs (AMD EPYC).", "r²SCAN single point in our DFT code, 4 runs (320 atoms): 406 to 650 s each on 60 vCPUs (AMD EPYC, Intel Xeon).", "r²SCAN band edges of a bulk crystal in our DFT code, 4 runs (2 to 8 atoms): 2 to 15 s each on 16 vCPUs (AMD EPYC).", "HSE06 band edges of a bulk crystal in our DFT code, 2 runs (2 to 8 atoms): 8 to 30 s each on 16 vCPUs (AMD EPYC)."]}